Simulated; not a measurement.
{"formula": "ThIrSi3", "space_group": "I4mm", "property": "electric field gradients and quadrupole couplings", "method": {"name": "r²SCAN", "program": "dft", "known_error": "These runs use's own PAW data, which differ from the ground state's."}, "notes": ["The gradients are for atoms at rest. Vzz is the tensor's principal value of largest size. A coupling is the size of eQVzz/h, for the isotope's tabulated quadrupole moment Q (Stone, IAEA, INDC(NDS)-0833, 2021). A site's number counts its element's sites in the structure's order.", "Spin–orbit coupling is left out, which can move the gradients at and beside Th and Ir. In our tests it moved some heavy elements' by next to nothing, and Bi's in Bi₂Se₃ by over half.", "We haven't compared a gradient at Th with measurement, so the known error doesn't cover it."], "caution": "Some of these results are doubtful; see the notes after them.", "values": {"sites": {"Th": {"Vzz_1e21_V_per_m2": 6.04, "asymmetry": 0.0, "isotope": "229Th", "quadrupole_coupling_size_MHz": 454, "highest_NQR_line_MHz": 136}, "Ir": {"Vzz_1e21_V_per_m2": -4.34, "asymmetry": 0.0, "Vzz_axis": "along c (towards a neighbouring Si)", "isotope": "191Ir", "quadrupole_coupling_size_MHz": 85.6, "highest_NQR_line_MHz": 42.8}, "Si1": {"Vzz_1e21_V_per_m2": -2.44, "asymmetry": 0.0}, "Si2": {"Vzz_1e21_V_per_m2": 5.52, "asymmetry": 0.18}}}, "structure": {"cell": {"a": 4.269, "c": 9.719}, "sites": [["Th", "2a", 0, 0, 0], ["Ir", "2a", 0, 0, 0.3429], ["Si", "2a", 0, 0, 0.5875], ["Si", "4b", 0, 0.5, 0.234]], "relaxed_in": "r²SCAN", "starting_structure": "a calculated one from the Materials Project"}, "ground_state": {"method": "r²SCAN", "program": "dft", "energy_above_hull_meV_per_atom": 0, "magnetic_order": "none"}, "notes_on_the_results": {"notes": ["By Löwdin's projections in the DFT code, Ir's d orbitals hold 8.08 electrons, and dxy + dx²−y² − (dxz + dyz)/2 − dz² is −0.04, with z along the axis of Vzz. These counts move charge from anions to cations, so they compare only between sites with like neighbours, and to about 0.03 electron. A positive imbalance makes Vzz more positive, but uneven p orbitals, which aren't counted, often outweigh it.", "The gradient at Ir is less sure than the known error says.", "At Th, Si1 and Si2, a coarser mesh of k-points may change the gradient by up to a quarter, or by 0.04 × 10²¹ V/m² where it is small."]}, "run_times": {"this_property": ["r²SCAN single point with electric field gradients (5 atoms, 4,500 k-points): 72 s on 4 vCPUs (Intel Xeon).", "r²SCAN single point with electric field gradients on a coarser k-mesh as a check (5 atoms, 2,025 k-points): 21 s on 4 vCPUs (Intel Xeon).", "r²SCAN single point (5 atoms, 972 k-points): 12 s on 4 vCPUs (AMD EPYC).", "Together these used 7.0 vCPU-minutes."]}}